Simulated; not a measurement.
{"formula": "Sr3Au8", "space_group": "Immm", "property": "orbital make-up of the electronic states", "method": {"name": "r²SCAN, with Löwdin's projections of the states", "program": "our DFT code", "known_error": "In our tests on 61 crystals, our DFT code and VASP agreed within 0.05 eV on a centre and 1 point on a share nine times in ten, but another choice of orbitals often changes a share by 10 to 60% of itself, and typically moves a centre by 0.1 eV, or by 0.3 for an early metal's d and 0.7 for a metal's p."}, "notes": ["Our DFT code projects the states on free atoms' orbitals, made orthogonal by Löwdin's method, and our own script averages over energy, so counts and shares are approximate.", "A shell's centre is the mean energy of the middle 80% of its filled states, over all its element's atoms, and its marks are the means around their 10% and 90% points. Its count includes its share of the bonds, so a formally empty shell has one too.", "Energies are from the Fermi level, and states are counted down to −12 eV. A shell may have gaps between its marks, so its centre is a mean and needn't be a level. Weight in a distant band can pull a mark far out, and the centre too.", "Densities of states are of both spins, and are converged to about 5%, except beside narrow peaks and in dips. Those at the Fermi level are averaged over about 0.1 eV, so beside a steep edge they take in its tail.", "The empty d shell of Sr is projected on for the shares, and not for the counts.", "The d shell of Sr is wide enough to take in part of the neighbours' states, so its weight at the Fermi level can be too high.", "These states are calculated without spin–orbit coupling, which would split Au 5d."], "caution": "Some of these results are doubtful; see the notes after them.", "structure": {"cell": {"a": 3.984, "b": 4.59, "c": 29.176}, "sites": [["Sr", "2a", 0, 0, 0], ["Sr", "4j", 0.5, 0, 0.354], ["Au", "4i", 0, 0, 0.2572], ["Au", "4i", 0, 0, 0.4531], ["Au", "4j", 0.5, 0, 0.0966], ["Au", "4j", 0.5, 0, 0.1887]], "relaxed_in": "r²SCAN", "starting_structure": "a calculated one from the Alexandria database"}, "values": {"filled_shells": {"Au 5d": {"electrons_per_atom": 9.8, "centre_eV": -4.31, "lower_mark_eV": -5.7, "upper_mark_eV": -2.7}}, "states_at_the_fermi_level_per_eV_per_atom": 0.29, "mean_states_per_eV_per_atom_in_ranges_from_the_fermi_level": {"−1.5 to 0 eV": 0.28, "−0.3 to 0 eV": 0.26, "0 to 0.3 eV": 0.28, "0 to 1.5 eV": 0.42}, "shares_at_the_fermi_level_percent": {"Sr 4d": 31, "Au 5d": 15, "the rest": 54}, "states_at_the_fermi_level_per_eV_per_atom_of_its_element": {"Sr 4d": 0.33, "Au 5d": 0.06}}, "ground_state": {"method": "r²SCAN", "program": "our DFT code", "energy_above_hull_meV_per_atom": 32, "magnetic_order": "none"}, "notes_on_the_results": {"notes": ["Within 1.5 eV of the Fermi level the density of states, per eV and atom and averaged over about 0.1 eV, is highest (0.55) at +1.35 eV. Within 1.5 eV of the Fermi level it is lowest (0.26) at −0.15 eV.", "The rest of the states lies in shells that aren't named, such as most elements' outer s, or in no orbital, as between the atoms. At the Fermi level it is so large that the named shells are a poor description. Most metals' empty p shells aren't projected on, so their neighbours' counts and shares take in part of that weight."]}, "run_times": {"this_property": ["Our DFT code, r²SCAN single point with density of states, 2 runs (11 atoms, 9×9×9 k-mesh, 17×17×17 k-mesh for the density of states): 98 s to 1.7 min each on 16 vCPUs (AMD EPYC).", "Of these, the runs added for the analysis of the shells (methods run: r²SCAN) used 28 vCPU-minutes.", "Of these, the runs added for the analysis of the Fermi level (methods run: r²SCAN) used 26 vCPU-minutes.", "A calculation may also rest on runs that weren't added for it."]}}